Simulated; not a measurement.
{"formula": "Li4(OH)3Cl", "space_group": "P2_1/m", "property": "phonon spectrum", "method": {"name": "harmonic phonons by finite displacements in r²SCAN", "program": "The DFT code for the forces and phonopy 4.13 for the interpolation, with our own scripts for the force constants and sums", "known_error": "In our tests of r²SCAN on insulators without moments, the highest optical frequency at Γ, without any longitudinal shift, was typically 1.3% from the measured one (91 crystals) and the entropy at 298 K 1.2% (62), with nine in ten within about 6 and 4%, but one soft polar mode was 30% too low."}, "notes": ["The force constants are from frozen waves at 8 distinct wavevectors, on a superlattice that is at least 10 Å across.", "The LO–TO splitting is from Born charges and ε∞ found by perturbation theory with r²SCAN.", "The optical frequencies at Γ are without the shift of the longitudinal modes.", "The sums over the modes are given whether or not the crystal survives to each temperature, and leave out anharmonicity and thermal expansion.", "An instability between the calculated wavevectors could be missed, as could a weak one to a uniform strain.", "The Debye temperature is that of a Debye spectrum with the same mean frequency, and can lie far from the usual one, which rests on the sound waves.", "The dispersion's lines are in the reciprocal axes of the conventional cell, and run from Γ up to the wave that doubles the primitive cell. A point with * is interpolated, which is least sure for the lowest branches, and can make a real mode imaginary. At ζ = 0 the longitudinal modes have their shift for that direction.", "Wavevectors q are in the reciprocal axes of the conventional cell.", "The remaining notes are on the crystal's structure and ground state.", "The gap in r²SCAN is typically 20 to 30% too narrow, by our tests."], "values": {"has_imaginary_modes": false, "highest_frequency_cm-1": 3798, "optical_frequencies_at_gamma_cm-1": [98, 105, 112, 127, 131, 156, 157, 178, 188, 193, 206, 212, 232, 270, 279, 292, 309, 316, 316, 320, 331, 348, 359, 360, 380, 385, 392, 403, 414, 416, 424, 438, 448, 456, 466, 476, 479, 483, 508, 522, 525, 539, 545, 572, 577, 587, 605, 662, 668, 685, 692, 694, 717, 737, 742, 781, 801, 3763, 3764, 3787, 3788, 3791, 3793], "highest_longitudinal_frequency_at_gamma_cm-1": 3798, "frequencies_at_zone_boundary_cm-1": {"q = (0, 0, 1/2)": [39, 43, 96, 97, 105, 109, 125, 128, 143, 159, 175, 178, 195, 204, 219, 230, 262, 271, 291, 312, 317, 317, 326, 328, 350, 361, 363, 380, 382, 390, 397, 413, 419, 425, 438, 454, 462, 468, 477, 486, 517, 520, 522, 536, 545, 554, 569, 594, 604, 616, 661, 662, 663, 710, 718, 727, 731, 738, 789, 799, 3763, 3767, 3787, 3788, 3792, 3793], "q = (0, 1/2, 0)": [59, 59, 72, 72, 109, 109, 120, 120, 142, 142, 196, 196, 214, 214, 216, 216, 268, 268, 290, 290, 310, 310, 338, 338, 364, 364, 370, 370, 383, 383, 414, 414, 421, 421, 435, 435, 466, 466, 471, 471, 503, 503, 532, 532, 568, 568, 575, 575, 609, 609, 670, 670, 701, 701, 717, 717, 736, 736, 791, 791, 3763, 3763, 3789, 3789, 3793, 3793], "q = (1/2, 0, 0)": [61, 95, 98, 98, 102, 111, 114, 125, 164, 167, 175, 181, 181, 190, 212, 214, 257, 270, 279, 301, 317, 317, 321, 335, 350, 368, 368, 370, 384, 386, 388, 419, 421, 424, 435, 447, 459, 463, 485, 506, 512, 515, 525, 533, 588, 588, 591, 592, 601, 606, 660, 673, 691, 706, 707, 709, 710, 727, 800, 803, 3763, 3764, 3787, 3787, 3793, 3798], "q = (1/2, 0, 1/2)": [72, 95, 98, 103, 104, 118, 121, 131, 154, 171, 176, 178, 180, 184, 209, 212, 257, 262, 270, 300, 308, 315, 321, 337, 348, 367, 373, 375, 385, 389, 412, 418, 419, 426, 428, 447, 464, 472, 488, 500, 512, 512, 522, 531, 553, 568, 602, 604, 621, 627, 656, 659, 663, 695, 716, 720, 721, 726, 804, 812, 3763, 3765, 3787, 3788, 3794, 3795], "q = (1/2, 1/2, 0)": [79, 79, 90, 90, 108, 108, 146, 146, 152, 152, 176, 176, 198, 198, 202, 202, 265, 265, 288, 288, 317, 317, 336, 336, 344, 344, 368, 368, 387, 387, 407, 407, 423, 423, 436, 436, 453, 453, 498, 498, 510, 510, 550, 550, 568, 568, 596, 596, 614, 614, 666, 666, 687, 687, 709, 709, 724, 724, 804, 804, 3764, 3764, 3788, 3788, 3795, 3795], "q = (0, 1/2, 1/2)": [79, 79, 83, 83, 109, 109, 112, 112, 154, 154, 178, 178, 216, 216, 219, 219, 263, 263, 290, 290, 313, 313, 336, 336, 360, 360, 368, 368, 380, 380, 407, 407, 429, 429, 445, 445, 462, 462, 479, 479, 506, 506, 536, 536, 557, 557, 577, 577, 626, 626, 654, 654, 684, 684, 724, 724, 736, 736, 793, 793, 3764, 3764, 3788, 3788, 3793, 3793], "q = (1/2, 1/2, 1/2)": [80, 80, 103, 103, 127, 127, 129, 129, 147, 147, 182, 182, 191, 191, 200, 200, 261, 261, 288, 288, 314, 314, 334, 334, 345, 345, 370, 370, 392, 392, 408, 408, 421, 421, 441, 441, 462, 462, 491, 491, 511, 511, 550, 550, 566, 566, 592, 592, 624, 624, 652, 652, 679, 679, 717, 717, 727, 727, 807, 807, 3764, 3764, 3787, 3787, 3794, 3794]}, "dispersion_cm-1": {"(ζ, 0, 0)": {"ζ = 0": [0, 0, 0, 98, 105, 112, 127, 142, 156, 157, 178, 188, 193, 206, 212, 232, 270, 279, 292, 309, 316, 316, 320, 331, 348, 359, 360, 380, 385, 392, 403, 415, 416, 424, 438, 456, 466, 466, 476, 483, 508, 516, 525, 539, 545, 572, 577, 585, 598, 605, 662, 668, 685, 692, 707, 717, 737, 755, 801, 802, 3763, 3764, 3787, 3788, 3791, 3798], "ζ = 1/4*": [36, 51, 86, 100, 109, 116, 123, 134, 141, 161, 174, 183, 193, 203, 206, 223, 263, 278, 295, 295, 315, 317, 321, 339, 356, 356, 365, 371, 381, 384, 394, 418, 424, 431, 441, 448, 450, 468, 482, 494, 510, 519, 527, 527, 569, 582, 588, 588, 601, 603, 662, 668, 689, 693, 704, 717, 729, 743, 800, 803, 3763, 3764, 3787, 3788, 3792, 3798], "ζ = 1/2": [61, 95, 98, 98, 102, 111, 114, 125, 164, 167, 175, 181, 181, 190, 212, 214, 257, 270, 279, 301, 317, 317, 321, 335, 350, 368, 368, 370, 384, 386, 388, 419, 421, 424, 435, 447, 459, 463, 485, 506, 512, 515, 525, 533, 588, 588, 591, 592, 601, 606, 660, 673, 691, 706, 707, 709, 710, 727, 800, 803, 3763, 3764, 3787, 3787, 3793, 3798]}, "(0, ζ, 0)": {"ζ = 0": [0, 0, 0, 98, 105, 112, 130, 131, 156, 157, 178, 193, 196, 206, 212, 232, 270, 279, 292, 309, 316, 316, 320, 331, 348, 360, 360, 380, 385, 392, 403, 414, 417, 424, 442, 448, 456, 466, 479, 483, 508, 522, 522, 525, 545, 556, 572, 577, 587, 644, 668, 677, 692, 694, 717, 722, 737, 742, 781, 801, 3763, 3764, 3788, 3791, 3791, 3793], "ζ = 1/4*": [27, 37, 55, 87, 103, 119, 123, 127, 142, 152, 194, 195, 196, 211, 214, 228, 271, 272, 286, 303, 312, 314, 328, 340, 351, 357, 369, 376, 383, 393, 404, 417, 419, 423, 440, 441, 459, 467, 474, 478, 505, 511, 526, 532, 556, 562, 572, 583, 585, 635, 664, 680, 689, 701, 712, 731, 733, 737, 784, 798, 3763, 3764, 3788, 3790, 3792, 3793], "ζ = 1/2": [59, 59, 72, 72, 109, 109, 120, 120, 142, 142, 196, 196, 214, 214, 216, 216, 268, 268, 290, 290, 310, 310, 338, 338, 364, 364, 370, 370, 383, 383, 414, 414, 421, 421, 435, 435, 466, 466, 471, 471, 503, 503, 532, 532, 568, 568, 575, 575, 609, 609, 670, 670, 701, 701, 717, 717, 736, 736, 791, 791, 3763, 3763, 3789, 3789, 3793, 3793]}, "(0, 0, ζ)": {"ζ = 0": [0, 0, 0, 98, 105, 112, 127, 131, 156, 157, 178, 188, 198, 206, 212, 235, 270, 279, 292, 310, 316, 316, 323, 331, 348, 359, 360, 380, 385, 392, 403, 414, 416, 425, 438, 456, 456, 466, 476, 483, 508, 522, 525, 539, 545, 551, 572, 577, 605, 619, 662, 668, 685, 692, 706, 717, 737, 762, 781, 801, 3763, 3767, 3787, 3788, 3791, 3794], "ζ = 1/4*": [28, 28, 66, 104, 105, 113, 116, 124, 152, 158, 178, 191, 192, 206, 216, 230, 266, 275, 291, 312, 316, 316, 324, 330, 349, 361, 361, 381, 384, 389, 401, 415, 417, 425, 438, 455, 459, 467, 477, 485, 512, 521, 523, 539, 543, 552, 571, 581, 611, 618, 656, 667, 672, 698, 708, 730, 735, 750, 785, 800, 3763, 3767, 3787, 3788, 3792, 3794], "ζ = 1/2": [39, 43, 96, 97, 105, 109, 125, 128, 143, 159, 175, 178, 195, 204, 219, 230, 262, 271, 291, 312, 317, 317, 326, 328, 350, 361, 363, 380, 382, 390, 397, 413, 419, 425, 438, 454, 462, 468, 477, 486, 517, 520, 522, 536, 545, 554, 569, 594, 604, 616, 661, 662, 663, 710, 718, 727, 731, 738, 789, 799, 3763, 3767, 3787, 3788, 3792, 3793]}}, "density_of_states": {"bin_width_cm-1": 200, "percent_of_modes": [20, 26, 27, 17, 2, 0, 0, 0, 0, 0, 0, 0, 0, 0, 0, 0, 0, 0, 9]}, "mean_frequency_cm-1": 710, "mean_frequency_by_element_cm-1": {"Li": 421, "O": 371, "H": 1625, "Cl": 136}, "debye_temperature_of_the_mean_frequency_K": 1362, "widest_gap_cm-1": 2951, "branch_groups": [{"branches": 16, "range_cm-1": [0, 235], "kinetic_energy_percent": {"O": 41, "Cl": 36, "Li": 19}}, {"branches": 42, "range_cm-1": [254, 765], "kinetic_energy_percent": {"Li": 49, "O": 26, "H": 24}}, {"branches": 2, "range_cm-1": [781, 812], "kinetic_energy_percent": {"H": 87}}, {"branches": 2, "range_cm-1": [3763, 3768], "kinetic_energy_percent": {"H": 94}}, {"branches": 4, "range_cm-1": [3787, 3798], "kinetic_energy_percent": {"H": 94}}], "zero_point_energy_meV_per_atom": 132.0, "vibrational_free_energy_meV_per_atom": {"50 K": 132, "100 K": 131, "200 K": 124, "298 K": 111, "600 K": 41, "1000 K": -102}, "vibrational_entropy_J_per_K_mol_atoms": {"50 K": 1.0, "100 K": 3.6, "200 K": 9.7, "298 K": 15.4, "600 K": 28.6, "1000 K": 39.6}, "isochoric_heat_capacity_J_per_K_mol_atoms": {"50 K": 2.1, "100 K": 5.7, "200 K": 12.3, "298 K": 16.3, "600 K": 20.7, "1000 K": 22.2}, "isochoric_specific_heat_at_298_K_J_per_g_K": 1.57, "mean_on_site_force_constant_N_per_m": {"Li": 82, "O": 367, "H": 284, "Cl": 47}, "rms_displacement_along_one_axis_at_298_K_Å": {"Li": 0.142, "O": 0.131, "H": 0.197, "Cl": 0.142}, "rms_displacement_along_one_axis_at_0_K_Å": {"Li": 0.087, "O": 0.069, "H": 0.151, "Cl": 0.065}, "rms_displacement_by_axis_at_298_K_Å": {"Li": {"a": 0.134, "b": 0.142, "c": 0.151}, "O": {"a": 0.122, "b": 0.13, "c": 0.14}, "H": {"a": 0.195, "b": 0.205, "c": 0.191}, "Cl": {"a": 0.155, "b": 0.141, "c": 0.129}}}, "structure": {"cell": {"a": 5.345, "b": 7.342, "c": 6.177, "beta": 93.39}, "sites": [["Li", "2e", 0.0696, 0.25, 0.419], ["Li", "2e", 0.3933, 0.25, 0.1693], ["Li", "4f", 0.3516, 0.5162, 0.6435], ["O", "2e", 0.751, 0.25, 0.2483], ["O", "4f", 0.2864, 0.0499, 0.3443], ["H", "2e", 0.8361, 0.25, 0.115], ["H", "4f", 0.187, 0.5384, 0.2625], ["Cl", "2e", 0.1733, 0.25, 0.8207]], "relaxed_in": "r²SCAN", "starting_structure": "a calculated one from the Materials Project"}, "ground_state": {"method": "r²SCAN", "program": "dft", "energy_above_hull_meV_per_atom": 0, "magnetic_order": "none"}, "notes_on_the_results": {"notes": ["The zone's boundary is listed only where a wave doubles the cell. The softest mode there has 39% of its kinetic energy on O, 37% on Cl and 22% on Li, and moves the atoms mostly along b."]}, "run_times": {"this_property": ["r²SCAN single point, 39 runs (22 atoms, 48 k-points): 15 to 22 s each on 4 vCPUs (AMD EPYC), summing to 11 min.", "r²SCAN single point, 125 runs (44 atoms, 24 k-points): 8 to 14 s each on 16 vCPUs (AMD EPYC), summing to 20 min.", "r²SCAN DFPT permittivity and Born charges with their ground state (22 atoms, 45 k-points, further k-points of its own for the field's response): 8 s on 16 vCPUs (AMD EPYC).", "phonopy, phonon spectrum and thermal properties from given force constants (22 atoms): 7 s on 4 vCPUs (AMD EPYC).", "phonopy, phonon density of states from given force constants (22 atoms): 3 s on 4 vCPUs (AMD EPYC).", "phonopy, phonon dispersion from given force constants (22 atoms): 1 s on 4 vCPUs (AMD EPYC).", "Together these used 6.1 vCPU-hours."]}}